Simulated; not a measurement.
{"film": "amorphous In–Ga–Zn oxide (In:Ga:Zn = 1:3:6)", "defect": "one added H", "method": "Plane-wave PAW DFT in VASP 6.6.1, with the potentials In_d, Ga_d_GW, Zn, O and H, at 450 eV, in a periodic amorphous cell of about 72 metal atoms, made self-consistent at the one k-point (¼, ¼, ¼). Each run begins with a rough one in PBEsol, which in a charged cell gives a BRMIX warning, as it starts from neutral atoms. Every run is a single point at a structure that r²SCAN relaxed in our DFT code, in a cell that a learned potential had quenched. A defect's structure is a minimum from a search about one site. It needn't be the lowest there, nor its charge the stable one. The cell has one defect for about 100 O, and a uniform background cancels any charge. Its O are matched to the perfect film's by the least movement, which also names any vacant site, and a distance from the defect is from the nearest of that site and its H. r²SCAN and LAK are meta-GGAs, and HSE06 is a screened hybrid. A shift is a core electron's binding energy, as XPS sees it, less its element's mean in the perfect cell. An initial-state shift has no hole, and is that of the depth of r²SCAN's 1s level, for the metals too. A shift with the hole comes from the cost in total energy of taking an electron from one atom's O 1s, In 3d, Ga 2p or Zn 2p shell and out of the cell, while the valence electrons relax, without spin, and the atoms and the other core electrons are held. That cost less the 1s level's depth is set against its mean over eight O, or two atoms of that metal, drawn at random from the perfect cell, and the difference is added to the initial-state shift. A defect's cell is aligned with the perfect one on the levels of the half of the atoms that lie furthest from the defect. The atoms described are any hydroxyl's O, the nearest metal to any H on metal and, where electrons are trapped, the nearby metal or pair of metals whose spheres gain most s electrons in r²SCAN. Beside an H, those must also match the metals that hold the electrons in our DFT code. If that leaves no O or no metal, the most changed one is added, which is that within 4 Å whose 1s level the defect moves most, up or down. In, Ga and Zn count as bonded to O within 2.65, 2.35 and 2.5 Å, and to H within 2.45, 2.2 and 2.25, and H to O within 1.3.", "film's_making": "The film is modelled by 8 cubic, periodic and stoichiometric cells of 154 atoms, with no surface and no hydrogen of their own. A learned potential cooled each from a melt, at 10 K/ps from 1,900 to 700 K, at no pressure. r²SCAN relaxed the cells to zero pressure, though a cube keeps a shear stress of about 1 GPa, and aged them: it put a vacancy (neutral, and +2) or a proton at each O, or a hydride beside each metal atom, relaxed, undid that and relaxed again, and kept any form that was over 0.04 eV lower with no O–O or metal–metal bond. A wider search can still find lower ones. A sputtered or ALD film isn't made so, and its structure may differ.", "known_errors": "An initial-state shift can have the wrong sign beside a defect: in our first 450 or so defects, r²SCAN's hole added 0.4 to 1.0 eV at a hydroxyl, and took 0.3 to 1.0 eV from a metal with trapped electrons, 0.2 ± 0.1 from a hydride's metal and 0.1 ± 0.2 from an O beside a vacancy. Beside a charged defect that was alone, with no free carriers, the shifts would be roughly 0.2 eV higher for each positive charge and lower for each negative one, which can be 100% of them, and that isn't added. The few drawn atoms leave the zero of the shifts with a hole unsure by about 0.04 eV, or 8% of a shift of 0.5 eV. In five defects' cells, a cutoff of 600 eV or four k-points moved r²SCAN's shifts by at most 0.01 eV, or 2% of their mean size. Between gases, such shifts were within about 5% of those of PySCF with all electrons, though each metal had only two or three gases. No larger cell was tried, and no second code has repeated a film.", "lab_check": "Against hydroxyls' measured O 1s shifts in eight crystalline hydroxides and oxyhydroxides, r²SCAN's were 14% (0.16 eV) off on average, mostly too small, which passes our bar of 25%. LAK's and HSE06's were 12% off. In amorphous InGaZnO₄, ZnGa₂O₄ and ZnAl₂O₄, seven separations of O 1s from a metal's line, less the same in that metal's own oxide, were 92% (0.23 eV) off in r²SCAN, which misses that bar, though the sources themselves scatter by 0.1 to 0.3 eV. The shifts of metal–metal bonds in GaSe and InSe had the right sign and were 33% too small, but are too few for a test. No shift at a vacancy or a hydride was checked.", "series": "XPS shifts: added H atoms in amorphous In–Ga–Zn oxide (In:Ga:Zn = 1:3:6)", "cell": {"name": "cell 1, site 138", "atoms_with_no_defect": "In7 Ga21 Zn42 O84", "side_Å": 12.53, "film's_density_g/cm³": 5.44}, "charge": "−1", "hydrogen_is": "a hydroxyl", "atoms_within_4_Å_of_the_defect_or_described_below,_by_their_numbers_in_this_cell,_xyz_in_Å": "H 154: 0.00 0.00 0.00; O 148: 0.64 -0.20 -0.75; O 140: -1.15 0.68 1.04; Ga 24: -0.50 0.17 -2.22; Zn 69: 2.07 1.20 -0.22; Zn 63: -0.28 0.29 2.68; O 77: -2.11 -0.45 -1.68; Zn 39: 1.48 -2.20 -0.91; O 146: 1.20 2.79 0.13; In 5: -2.98 -0.50 0.39; O 107: -1.94 -2.37 0.86; Ga 14: -1.97 2.34 0.95; O 130: 0.43 -1.55 2.77; O 138: 2.96 0.20 1.34; O 83: -0.82 2.03 -2.44; O 123: 2.05 -2.89 0.75; Zn 51: 0.08 3.40 -1.30; Zn 50: 2.40 -1.67 2.19; O 84: 1.04 1.86 3.02; O 149: -3.41 1.60 -0.06; O 132: 0.06 -3.45 -1.52; Ga 18: -1.37 -3.61 -0.39; O 71: 0.08 -0.10 -3.91; Zn 35: -2.82 1.97 -2.02; In 3: -4.55 -0.90 3.28", "about_this_form": ["Its H is bonded as at charge +1, and metals nearby trap the two further electrons. Except in Ga-rich films with no In, such forms nearly always lie over their site's form at +1 in HSE06, even with the Fermi level at the conduction edge."], "atoms": [{"line": "O 1s of atom 148", "is": "a hydroxyl's O", "neighbours_(and_how_many_O_each_metal_has)": "Ga at 1.90 Å (4 O), Zn at 2.08 Å (4 O), Zn at 2.18 Å (4 O); H at 1.005 Å", "from_the_defect_Å": 1.01, "in_the_perfect_film": "Ga at 1.79 Å (4 O), Zn at 1.90 Å (4 O), Zn at 1.95 Å (4 O)", "moved_from_there_Å": 0.22, "initial-state_shift_in_r²SCAN_eV": 1.44, "of_which_the_change_from_the_perfect_film_eV": 1.92, "shift_with_the_hole_eV": {"r²SCAN": 2.0, "LAK": 2.12, "HSE06": 2.07}}, {"line": "In 3d of atom 3", "is": "a metal with a share of the trapped electrons", "neighbours": "O at 2.17, 2.17, 2.18 and 2.35 Å; nearest metal Zn at 2.91 Å", "from_the_defect_Å": 5.68, "in_the_perfect_film": "O at 2.02, 2.04, 2.09 and 2.13 Å; nearest metal Zn at 3.21 Å", "moved_from_there_Å": 0.4, "s_electrons_gained_in_r²SCAN": 0.09, "initial-state_shift_in_r²SCAN_eV": 0.08, "of_which_the_change_from_the_perfect_film_eV": -0.37, "shift_with_the_hole_eV": {"r²SCAN": -0.61, "LAK": -0.61, "HSE06": -0.67}}, {"line": "In 3d of atom 5", "is": "a metal with a share of the trapped electrons", "neighbours": "O at 2.19, 2.19, 2.25, 2.25 and 2.28 Å; nearest metal Zn at 3.01 Å", "from_the_defect_Å": 3.05, "in_the_perfect_film": "O at 2.17, 2.17, 2.19, 2.21, 2.21 and 2.24 Å; nearest metal Zn at 2.97 Å", "moved_from_there_Å": 0.25, "s_electrons_gained_in_r²SCAN": 0.08, "initial-state_shift_in_r²SCAN_eV": 0.22, "of_which_the_change_from_the_perfect_film_eV": 0.37, "shift_with_the_hole_eV": {"r²SCAN": -0.4, "LAK": -0.4, "HSE06": -0.44}}], "other_atoms_within_4_Å": {"columns": "the atom (and its neighbours), its distance from the defect in Å, its initial-state shift in r²SCAN, and the change in that from the perfect film, in eV", "rows": ["O 140 (InGaZn) 1.69 0.21 0.40", "Ga 24 (4 O) 2.29 0.34 0.72", "Zn 69 (4 O) 2.40 0.26 0.58", "Zn 63 (4 O) 2.71 0.22 0.25", "O 77 (InGaZn, was InGaZn2) 2.74 0.06 0.13", "Zn 39 (4 O) 2.81 -0.24 0.61", "O 146 (Zn3) 3.04 -0.45 0.24", "O 107 (In2GaZn) 3.18 0.40 0.13", "Ga 14 (4 O) 3.20 0.33 0.22", "O 130 (InZn3) 3.21 -0.23 -0.01", "O 138 (Ga2Zn2) 3.26 0.52 0.04", "O 83 (GaZn3) 3.28 0.66 0.29", "O 123 (Zn3) 3.62 -0.67 0.19", "Zn 51 (4 O) 3.64 0.28 0.19", "Zn 50 (5 O) 3.65 -0.32 0.03", "O 84 (GaZn3) 3.69 0.29 0.12", "O 149 (InGaZn2) 3.76 0.43 0.11", "O 132 (Ga2Zn) 3.77 -0.13 0.10", "Ga 18 (4 O) 3.88 0.02 0.10", "O 71 (GaZn3) 3.91 0.12 0.31", "Zn 35 (4 O, was 5 O) 3.99 0.40 0.15"]}, "initial-state_shifts_in_r²SCAN_of_the_cell's_83_O_other_than_a_hydroxyl's": {"mean_change_from_the_perfect_film_of_the_12_within_4_Å_eV": 0.17, "greatest_eV": {"here": 0.95, "at_the_same_sites_in_the_perfect_film": 0.93}, "number_over_+0.8_eV": {"here": 1, "at_the_same_sites_in_the_perfect_film": 2}}, "rough_addition_to_the_shifts_beside_the_defect_if_it_were_alone,_with_no_background_or_free_carriers,_as_a_point_charge_in_the_film's_calculated_static_permittivity_eV": -0.24, "mean_seconds_for_one_hole_on_16_vCPUs,_with_the_last_two_starting_from_r²SCAN's_orbitals": {"the start in PBEsol": 206, "r²SCAN": 267, "LAK": 350, "HSE06": 2052}, "run_times": ["r²SCAN ground state, with core levels and field gradients, in VASP, 2 runs (154 to 155 atoms): 414 to 520 s each on 16 vCPUs (AMD EPYC, Intel Xeon).", "single points with a core hole in r²SCAN, then LAK, then HSE06, in VASP, 3 runs (155 atoms): 2,031 to 3,319 s each on 16 vCPUs (Intel Xeon).", "LAK ground state, with core levels and field gradients, in VASP (155 atoms): 739 s on 16 vCPUs (AMD EPYC).", "HSE06 ground state, with core levels and field gradients, in VASP (155 atoms): 3,587 s on 16 vCPUs (Intel Xeon)."]}